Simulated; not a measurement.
{"series": "Permittivity and gap: perovskite ATiO₃ with 3 Sn for Ti in 8 formula units, with its cations in a quasi-random order, stress-free", "what_changes": "A", "about": "These values are gathered from the members' own records, and the series may have further members that aren't given here. A pair of members is compared in the methods that have both. The methods disagree on it if two put it in opposite orders, each by more than any stated margin, and it's otherwise too close to tell if one is within that margin. Signs are counted likewise. A percentage is null where the mean size is within the margin. Agreement between methods doesn't show that they're right.", "quantities": [{"quantity": "1000 over the mean static permittivity", "methods_and_checks": [{"for": ["Ba"], "about": "DFT in VASP at 0 K, in small ordered cells, from structures that the learned potential PET-MAD proposed. Each functional has its own relaxations. A ferroelectric cell's permittivity is that of one frozen domain. So a dopant or strain that makes it more polar can lower it here, and yet raise it at room temperature, by bringing the Curie point nearer. No such permittivity has a check against measurements. Of the checks against measurements that bear on such cells, r²SCAN+rVV10 passed 2 and missed 3, as the members' records say. It missed the check of changes with doping and alloying. A doped cell is one arrangement in one shape of cell, either of which can decide the sign of a change."}, {"for": ["Ca"], "about": "DFT in VASP at 0 K, in small ordered cells, from structures that the learned potential PET-MAD proposed. Each functional has its own relaxations. A ferroelectric cell's permittivity is that of one frozen domain. So a dopant or strain that makes it more polar can lower it here, and yet raise it at room temperature, by bringing the Curie point nearer. No such permittivity has a check against measurements. Of the checks against measurements that bear on such cells, r²SCAN+rVV10 passed 2 and missed 3, as the members' records say. It missed the check of changes with doping and alloying. A doped cell is one arrangement in one shape of cell, either of which can decide the sign of a change. Undoped CaTiO₃'s permittivity in r²SCAN+rVV10 is about 290 to 590 along its axes, against a measured 170 at room temperature (quoted by Železný and others)."}, {"for": ["Sr"], "about": "DFT in VASP at 0 K, in small ordered cells, from structures that the learned potential PET-MAD proposed. Each functional has its own relaxations. A ferroelectric cell's permittivity is that of one frozen domain. So a dopant or strain that makes it more polar can lower it here, and yet raise it at room temperature, by bringing the Curie point nearer. No such permittivity has a check against measurements. Of the checks against measurements that bear on such cells, r²SCAN+rVV10 passed 2 and missed 3, as the members' records say. It missed the check of changes with doping and alloying. A doped cell is one arrangement in one shape of cell, either of which can decide the sign of a change. Undoped SrTiO₃ is slightly ferroelectric here in r²SCAN+rVV10 and PBEsol, but not in the LDA, so a change that undoes this can raise its permittivity. The real crystal isn't polar even when cold, because of its ions' quantum motion, which is left out here."}], "members": [{"member": "Ba", "note": "As the cell repeats, its added Sn atoms form endless sheets of sites under 4 Å apart. By formal charges, its ions' shifts give a polarisation in µC/cm² of 13.6 in r²SCAN+rVV10, 14 in PBEsol and 11.8 in the LDA. Its own record lists a doubt.", "r²SCAN+rVV10": 34.3, "PBEsol": 30.8, "LDA": 27.7}, {"member": "Ca", "note": "As the cell repeats, its added Sn atoms form endless sheets of sites under 4 Å apart. By formal charges, its ions' shifts give a polarisation in µC/cm² of 4.8 in r²SCAN+rVV10, 5.5 in PBEsol and 3.3 in the LDA. Its own record lists a doubt.", "r²SCAN+rVV10": 12.4, "PBEsol": 14.0, "LDA": 11.6}, {"member": "Sr", "note": "As the cell repeats, its added Sn atoms form endless sheets of sites under 4 Å apart. By formal charges, its ions' shifts give a polarisation in µC/cm² of 6.8 in r²SCAN+rVV10, 8.8 in PBEsol and 3.8 in the LDA. Its own record lists a doubt.", "r²SCAN+rVV10": 10.8, "PBEsol": 13.5, "LDA": 5.6}], "agreement": {"margin": 0.4, "all methods": {"on_each_member's_sign": {"agree": 3, "disagree": 0}, "on_each_pair's_order": {"agree": 3, "disagree": 0}}, "PBEsol against r²SCAN+rVV10": {"on_each_member's_sign": {"agree": 3, "disagree": 0}, "on_each_pair's_order": {"agree": 3, "disagree": 0}, "mean_difference": 0.267, "mean_absolute_difference_as_percent_of_the_mean_size": 13.6, "mean_absolute_difference_in_changes_between_members_as_percent_of_their_mean_size": 26.4}, "LDA against r²SCAN+rVV10": {"on_each_member's_sign": {"agree": 3, "disagree": 0}, "on_each_pair's_order": {"agree": 3, "disagree": 0}, "mean_difference": -4.2, "mean_absolute_difference_as_percent_of_the_mean_size": 21.9, "mean_absolute_difference_in_changes_between_members_as_percent_of_their_mean_size": 24.7}}}, {"quantity": "the permittivity between fields of ±1 MV/cm along the most polarisable axis", "methods_and_checks": ["DFT in VASP at 0 K, in small ordered cells, from structures that the learned potential PET-MAD proposed. Each functional has its own relaxations. Of the checks against measurements that bear on such cells, r²SCAN+rVV10 passed none and missed 1, as the members' records say. A doped cell is one arrangement in one shape of cell, either of which can decide the sign of a change."], "members": [{"member": "Ba", "note": "As the cell repeats, its added Sn atoms form endless sheets of sites under 4 Å apart. Its own record lists a doubt.", "r²SCAN+rVV10": 29.7, "PBEsol": 33.5, "LDA": 38.5}, {"member": "Ca", "note": "As the cell repeats, its added Sn atoms form endless sheets of sites under 4 Å apart. The field switches it in every functional. Its own record lists a doubt.", "r²SCAN+rVV10": 127.0, "PBEsol": 133.0, "LDA": 106.0}, {"member": "Sr", "note": "As the cell repeats, its added Sn atoms form endless sheets of sites under 4 Å apart. The field switches it in every functional. Its own record lists a doubt.", "r²SCAN+rVV10": 141.0, "PBEsol": 153.0, "LDA": 127.0}], "agreement": {"margin": 3.8, "all methods": {"on_each_member's_sign": {"agree": 3, "disagree": 0}, "on_each_pair's_order": {"agree": 3, "disagree": 0}}, "PBEsol against r²SCAN+rVV10": {"on_each_member's_sign": {"agree": 3, "disagree": 0}, "on_each_pair's_order": {"agree": 3, "disagree": 0}, "mean_difference": 7.27, "mean_absolute_difference_as_percent_of_the_mean_size": 7.3, "mean_absolute_difference_in_changes_between_members_as_percent_of_their_mean_size": 7.4}, "LDA against r²SCAN+rVV10": {"on_each_member's_sign": {"agree": 3, "disagree": 0}, "on_each_pair's_order": {"agree": 3, "disagree": 0}, "mean_difference": -8.73, "mean_absolute_difference_as_percent_of_the_mean_size": 14.7, "mean_absolute_difference_in_changes_between_members_as_percent_of_their_mean_size": 26.8}}}, {"quantity": "the gap, in eV", "methods_and_checks": ["DFT in VASP at 0 K, in small ordered cells, from structures that the learned potential PET-MAD proposed. Each functional has its own relaxations, but for the hybrids and any G₀W₀, which are on the r²SCAN+rVV10 structures. Of the checks against measurements that bear on such cells, HSE06 passed 1 and missed none, as the members' records say. A doped cell is one arrangement in one shape of cell, either of which can decide the sign of a change."], "members": [{"member": "Ba", "note": "As the cell repeats, its added Sn atoms form endless sheets of sites under 4 Å apart. Its own record lists a doubt.", "r²SCAN+rVV10": 3.04, "PBEsol": 2.65, "LDA": 2.48, "HSE06": 4.21, "dielectric-dependent hybrid": 4.38}, {"member": "Ca", "note": "As the cell repeats, its added Sn atoms form endless sheets of sites under 4 Å apart. Its own record lists a doubt.", "r²SCAN+rVV10": 2.97, "PBEsol": 2.63, "LDA": 2.53, "HSE06": 4.16, "dielectric-dependent hybrid": 4.35}, {"member": "Sr", "note": "As the cell repeats, its added Sn atoms form endless sheets of sites under 4 Å apart. Its own record lists a doubt.", "r²SCAN+rVV10": 2.58, "PBEsol": 2.27, "LDA": 2.08, "HSE06": 3.71, "dielectric-dependent hybrid": 3.9}], "agreement": {"margin": 0.02, "all methods": {"on_each_member's_sign": {"agree": 3, "disagree": 0}, "on_each_pair's_order": {"agree": 2, "disagree": 1}}, "PBEsol against r²SCAN+rVV10": {"on_each_member's_sign": {"agree": 3, "disagree": 0}, "on_each_pair's_order": {"agree": 2, "disagree": 0, "too_close_to_tell": 1}, "mean_difference": -0.347, "mean_absolute_difference_as_percent_of_the_mean_size": 12.1, "mean_absolute_difference_in_changes_between_members_as_percent_of_their_mean_size": 17.4}, "LDA against r²SCAN+rVV10": {"on_each_member's_sign": {"agree": 3, "disagree": 0}, "on_each_pair's_order": {"agree": 2, "disagree": 1}, "mean_difference": -0.5, "mean_absolute_difference_as_percent_of_the_mean_size": 17.5, "mean_absolute_difference_in_changes_between_members_as_percent_of_their_mean_size": 26.1}, "HSE06 against r²SCAN+rVV10": {"on_each_member's_sign": {"agree": 3, "disagree": 0}, "on_each_pair's_order": {"agree": 3, "disagree": 0}, "mean_difference": 1.16, "mean_absolute_difference_as_percent_of_the_mean_size": 40.6, "mean_absolute_difference_in_changes_between_members_as_percent_of_their_mean_size": 13.0}, "dielectric-dependent hybrid against r²SCAN+rVV10": {"on_each_member's_sign": {"agree": 3, "disagree": 0}, "on_each_pair's_order": {"agree": 3, "disagree": 0}, "mean_difference": 1.35, "mean_absolute_difference_as_percent_of_the_mean_size": 47.0, "mean_absolute_difference_in_changes_between_members_as_percent_of_their_mean_size": 13.0}}}]}